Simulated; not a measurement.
{"material": "A free film of cubic P-43m (the rhombohedral R3m phase before any strain) HfO2 with (111) faces, 8 layers of cations thick, at its crystal's own lattice, bare", "series": ["A free film of HfO2 with faces that come from the fluorite cube's {111}, 8 layers of cations thick, at its crystal's own lattice, bare. What changes is the phase and its face.", "A free film of cubic P-43m (the rhombohedral R3m phase before any strain) HfO2 with (111) faces, at its crystal's own lattice, bare. What changes is the thickness.", "A free film of a compound in the phase cubic P-43m (the rhombohedral R3m phase before any strain) with (111) faces, 8 layers of cations thick, at its crystal's own lattice, bare. What changes is the compound."], "method": "Plane-wave PAW DFT in VASP 6.6.1, with static nuclei and a 600 eV cutoff, on a neutral periodic film of Hf32O64 with 14 Å of vacuum and a dipole correction. It was cut from the crystal's r²SCAN+rVV10 structure (indexed on a cell of 5.063, 5.063 and 5.063 Å at 90.0°, 90.0° and 90.0°), with a face of 7.160 × 7.160 Å at 60.0°. Energies are on a 1×2 k-mesh that is shifted off Γ. Levels are on a 2×2 one with Γ, which can miss a band's edge, and so are HSE06's energies, as differences from r²SCAN+rVV10's. One-shot HSE06 is HSE06's energy and levels on r²SCAN+rVV10's orbitals, without self-consistency. There is no vibrational energy, substrate or electrode. The learned potential PET-MAD, with an electrostatic term of ours, relaxed 498 arrangements of a face on 1 cut between the layers of cations, with the inside held, and then 24 whole films. With its steps, r²SCAN+rVV10 relaxed 3 structures, and this is the lowest that keeps the phase. The others ended -0.44 and -0.61 eV from it. No larger cell was searched, and no other phase unless the film fell into it. It was held to the symmetry that it was cut with. The other functionals' values are single points on that structure and on its crystal's. By our own marks, a film keeps its phase if at most a twentieth of its middle layers' bonds break, as few are new, and as vectors they lie within 0.11 Å of the crystal's on average. A bond that moves by over 1.2 Å counts as broken.", "known_errors": ["r²SCAN+rVV10's bare surface energies, as means over Wulff shapes, against 17 measured on oxides, nearly all by calorimetry on powders: 28% off on average (our mark is 25%), and 7 are too large in size; the changes between them are 79% off (mark 50%), and 37 of 49 go the right way. This missed our marks. The measurements disagree too: monoclinic ZrO2 has 3.45 J/m² by its heat of solution (Radha et al., 2009), and 1.93 by that of adsorbing water (Drazin and Castro, 2015).", "r²SCAN+rVV10's shifts of the outer atoms, against 18 from diffraction on TiO2, Al2O3, MgO and ZnO: 64% off on average (our mark is 40%), and 12 are too large in size; 16 of 18 have the right sign. This missed our marks.", "The crystals' ionisation energies in HSE06, one-shot or self-consistent, against 9 from photoemission on oxides and GaN: 7% off on average (our mark is 10%), and 3 are too large in size; the changes between them are 71% off (mark 50%), and 24 of 27 go the right way. This missed our marks.", "A search with twice the effort, from another seed, found a lower form, by over 0.02 J/m², in 0 of 40 bare films that keep their phase. The largest gain was 0.00 J/m², or 0% of their mean surface energy.", "The records give the forms so found, but a film with no such start may have missed as much.", "In PBEsol, Quantum ESPRESSO's energies for each area differ from VASP's by 1.1% on average, in 82 of our bare films.", "On average over the 348 of our bare HfO2 films that had both, one-shot HSE06 differs from self-consistent HSE06 by 0.3% in the energy for each area, +0.05 eV (+0.6%) in the ionisation energy and +0.13 eV (+2.5%) in the gap.", "Another code, our DFT code, with its own PAW files, puts the polar, antipolar and tetragonal crystals' r²SCAN+rVV10 energies over the monoclinic's within 2.1 meV per cation of VASP's, and within 3.5%."], "thickness_at_the_crystal's_density_nm": 2.34, "r²SCAN+rVV10_phase": "Of the 160 bonds that its middle has as cut, it has broken 0, and it has made 0 new. As vectors they lie 0.01 Å from the crystal's. The coordination there is 7.3. So it keeps its phase, but only while its symmetry is held. Without its symmetry, the lowest film that was found lies 0.61 eV a cell (19 meV per cation) lower in r²SCAN+rVV10, at the same lattice. Of the 160 bonds that that one's middle has as cut, it has broken 18, and it has made 0 new. As vectors they lie 0.45 Å from the crystal's. The coordination there is 6.4. So it has left its phase, as it was cut. Of the compound's crystals that we calculated, each turned and strained to fit, the nearest to its middle is polar orthorhombic (Pmn2₁), with the atoms a root-mean-square 0.27 Å off, and the next is tetragonal (P4₂/nmc), at 0.30 Å. That is no close fit.", "energies": {"about": "The film's energy over that of its crystal, for the area of its two faces, so it's their mean.", "surface_energy_J_per_m2": {"r²SCAN+rVV10": 1.483, "r²SCAN": 1.234, "PBEsol": 1.174, "LDA": 1.417, "one-shot HSE06": 1.12, "spread_as_percent_of_the_main_value": 24}, "the_compound's_usual_phase": "monoclinic (P2₁/c)", "the_film's_energy_over_that_phase's_crystal_meV_per_cation": {"r²SCAN+rVV10": 409.0, "r²SCAN": 390.2, "PBEsol": 359.2, "LDA": 373.2, "one-shot HSE06": 378.8}, "its_own_crystal's_part_of_that_meV_per_cation": {"r²SCAN+rVV10": 152.1, "r²SCAN": 176.4, "PBEsol": 155.8, "LDA": 127.7, "one-shot HSE06": 184.8}}, "r²SCAN+rVV10_stress": {"about": "The film's stress beyond its crystal's, as the mean of its two faces. It's positive where a face would shrink, and x is along the cell's first axis.", "surface_stress_N_per_m": {"xx": 5.87, "yy": 5.86, "xy": -0.01}}, "levels_eV": {"the_top's_vacuum_over_the_bottom's": {"r²SCAN+rVV10": 0.04, "r²SCAN": 0.04, "PBEsol": 0.04, "LDA": 0.04}, "about_the_edges": "Against the vacuum beside each face. The film's own edges are its last filled and first empty levels, wherever in the film they lie. The crystal's edges are those of the bulk, placed by the mean potential at the middle layers' cations, so they leave out surface states and confinement.", "the_film's_own_edges": {"r²SCAN+rVV10": {"top": {"ionisation_energy": 7.07, "electron_affinity": 2.73}, "bottom": {"ionisation_energy": 7.03, "electron_affinity": 2.69}, "gap": 4.34}, "one-shot HSE06": {"top": {"ionisation_energy": 7.84, "electron_affinity": 2.24}, "bottom": {"ionisation_energy": 7.79, "electron_affinity": 2.2}, "gap": 5.59}}, "the_crystal's_edges": {"r²SCAN+rVV10": {"top": {"ionisation_energy": 7.71, "electron_affinity": 2.8}, "bottom": {"ionisation_energy": 7.66, "electron_affinity": 2.76}, "gap": 4.9}, "one-shot HSE06": {"top": {"ionisation_energy": 8.41, "electron_affinity": 2.31}, "bottom": {"ionisation_energy": 8.36, "electron_affinity": 2.27}, "gap": 6.09}}}, "r²SCAN+rVV10_structure": {"about": "Coordinations are Hoppe's effective ones, with their weighted bond lengths. An anion's charge is Bader's, with its hydrogens'. A face's anions are those down to 1.2 Å under its outer layer of cations.", "space_group_within_0.05_A": "P3m1", "its_cut_leaves_two_like_faces": false, "the_crystal": {"coordination": 7.3, "bond_A": 2.161, "bader_charge_e": 2.68, "anions": ["8 O on 4 cations at 2.20 Å, -1.34 e"]}, "layers_of_cations_from_the_top": {"coordination": [6.5, 7.4, 7.3, 7.3, 7.3, 7.3, 7.4, 6.6], "bond_A": [2.167, 2.16, 2.162, 2.161, 2.161, 2.163, 2.163, 2.17], "bader_charge_e": [2.67, 2.69, 2.69, 2.69, 2.69, 2.69, 2.69, 2.67]}, "spacings_between_them_A": [2.873, 2.924, 2.92, 2.921, 2.921, 2.923, 2.871], "their_changes_from_the_crystal's_percent": [-1.7, 0.0, -0.1, -0.1, -0.1, 0.0, -1.8], "each_face's_anions_and_any_foreign_ones_inside": {"top": ["4 O on 3 cations at 2.21 Å, -1.35 e", "4 O on 4 cations at 2.19 Å, -1.34 e"], "bottom": ["4 O on 3 cations at 2.21 Å, -1.35 e", "4 O on 4 cations at 2.18 Å, -1.34 e"]}, "cell_A": [[7.16, 0.0, 0.0], [3.58, 6.201, 0.0], [0.0, 0.0, 36.1]], "fractional_positions": {"O": "0.6667 0.6667 0.8057; 0.1578 0.1578 0.8009; 0.1578 0.6845 0.8009; 0.6845 0.1578 0.8009; 0.3333 0.3333 0.7655; 0.8190 0.8190 0.7585; 0.8190 0.3621 0.7585; 0.3621 0.8190 0.7585; 0.0000 0.0000 0.7259; 0.4885 0.4885 0.7200; 0.4885 0.0231 0.7200; 0.0231 0.4885 0.7200; 0.6667 0.6667 0.6866; 0.1508 0.1508 0.6788; 0.1508 0.6984 0.6788; 0.6984 0.1508 0.6788; 0.3333 0.3333 0.6453; 0.8208 0.8208 0.6385; 0.8208 0.3585 0.6385; 0.3585 0.8208 0.6385; 0.0000 0.0000 0.6060; 0.4826 0.4826 0.5977; 0.4826 0.0348 0.5977; 0.0348 0.4826 0.5977; 0.6667 0.6667 0.5643; 0.1536 0.1536 0.5577; 0.1536 0.6928 0.5577; 0.6928 0.1536 0.5577; 0.3333 0.3333 0.5251; 0.8160 0.8160 0.5168; 0.8160 0.3680 0.5168; 0.3680 0.8160 0.5168; 0.0000 0.0000 0.4833; 0.4869 0.4869 0.4768; 0.4869 0.0261 0.4768; 0.0261 0.4869 0.4768; 0.6667 0.6667 0.4441; 0.1494 0.1494 0.4359; 0.1494 0.7011 0.4359; 0.7011 0.1494 0.4359; 0.3333 0.3333 0.4023; 0.8203 0.8203 0.3960; 0.8203 0.3593 0.3960; 0.3593 0.8203 0.3960; 0.0000 0.0000 0.3629; 0.4833 0.4833 0.3552; 0.4833 0.0333 0.3552; 0.0333 0.4833 0.3552; 0.6667 0.6667 0.3209; 0.1551 0.1551 0.3151; 0.1551 0.6899 0.3151; 0.6899 0.1551 0.3151; 0.3333 0.3333 0.2804; 0.8190 0.8190 0.2744; 0.8190 0.3620 0.2744; 0.3620 0.8190 0.2744; 0.0000 0.0000 0.2408; 0.4891 0.4891 0.2359; 0.4891 0.0217 0.2359; 0.0217 0.4891 0.2359; 0.6667 0.6667 0.1983; 0.1555 0.1555 0.1943; 0.1555 0.6891 0.1943; 0.6891 0.1555 0.1943", "Hf": "0.0000 0.0000 0.7825; 0.9951 0.5025 0.7800; 0.5025 0.9951 0.7800; 0.5025 0.5025 0.7800; 0.3333 0.3333 0.7020; 0.3311 0.8344 0.7007; 0.8344 0.3311 0.7007; 0.8344 0.8344 0.7007; 0.6667 0.6667 0.6203; 0.6658 0.1671 0.6199; 0.1671 0.6658 0.6199; 0.1671 0.1671 0.6199; 0.0000 0.0000 0.5392; 0.9997 0.5001 0.5391; 0.5001 0.9997 0.5391; 0.5001 0.5001 0.5391; 0.3333 0.3333 0.4583; 0.3333 0.8334 0.4582; 0.8334 0.3333 0.4582; 0.8334 0.8334 0.4582; 0.6661 0.1670 0.3773; 0.1670 0.6661 0.3773; 0.1670 0.1670 0.3773; 0.6667 0.6667 0.3772; 0.0000 0.0000 0.2969; 0.9992 0.5004 0.2961; 0.5004 0.9992 0.2961; 0.5004 0.5004 0.2961; 0.3333 0.3333 0.2180; 0.3291 0.8355 0.2164; 0.8355 0.3291 0.2164; 0.8355 0.8355 0.2164"}}, "run_times": ["a crystal's r²SCAN+rVV10 relaxation in VASP, with steps from PET-MAD, 6 runs (12 atoms): 264 to 519 s each on 8 vCPUs (AMD EPYC).", "a search of the faces with the learned potential PET-MAD, 2 runs (96 atoms): 507 to 850 s each on 16 vCPUs (AMD EPYC, Intel Xeon).", "a film's r²SCAN+rVV10 relaxation in VASP, with steps from PET-MAD, 5 runs (96 atoms): 910 to 2,291 s each on 32 vCPUs (AMD EPYC).", "a film's single points in VASP, in r²SCAN+rVV10, r²SCAN, PBEsol and the LDA, with Bader's charges by critic2 (96 atoms): 1,618 s on 32 vCPUs (AMD EPYC).", "a film's one-shot HSE06 single point in VASP, after one in r²SCAN+rVV10 (96 atoms): 3,420 s on 32 vCPUs (Intel Xeon).", "a crystal's single points in VASP, in r²SCAN+rVV10, r²SCAN, PBEsol and the LDA, with Bader's charges by critic2, 2 runs (12 atoms): 249 to 277 s each on 8 vCPUs (AMD EPYC).", "a crystal's one-shot HSE06 single point in VASP, after one in r²SCAN+rVV10, 3 runs (12 atoms): 135 to 213 s each on 8 vCPUs (AMD EPYC).", "a crystal's r²SCAN+rVV10 relaxation in VASP, with steps from PET-MAD, 3 runs (12 to 24 atoms): 415 to 482 s each on 16 vCPUs (AMD EPYC).", "a crystal's single points in VASP, in r²SCAN+rVV10, r²SCAN, PBEsol and the LDA, with Bader's charges by critic2 (12 atoms): 176 s on 16 vCPUs (AMD EPYC)."]}